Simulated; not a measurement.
{"title": "Diffusion of V through Mo₃Al, by Mo vacancies", "series": ["Guests in Mo₃Al, on the Mo site", "V in intermetallic compounds, on a host atom's site"], "method": "Plane-wave PAW DFT in our DFT code, in a neutral periodic cell of the ideal crystal, of fixed size, at 0 K, with no zero-point energy or spin–orbit coupling. The learned potential PET-MAD-S 1.6 proposed starting structures, and gives none of the values. r²SCAN relaxed them with quicker settings: a 2×2×2 k-mesh, a smearing of 0.2 eV, coarser grids, larger cores for a host's late metals, and plane waves that fade out around 390 eV. r²SCAN's energies are single points at those structures, on a 5×5×5 mesh (interpolated from a coarser one) with that cutoff at 450 eV and a search for lower electronic and magnetic states, and are extrapolated from a smearing of 0.1 eV to none. PBEsol, RPBE and optB86b-vdW gave single points on the coarse mesh, with spin only where r²SCAN has moments and with those structures stretched to each one's own lattice, and take r²SCAN's correction for the mesh.", "search": "The potential found 16 forms and tried 89 paths between them. r²SCAN then made 24 relaxations, screened the saddles that could matter by single points, and made 18 climbing-image elastic bands, from bent starts. No saddle's vibrations were calculated. The search allows one vacancy, within 4.7 Å of the guest, and at most one host atom on a wrong site, so it leaves out clusters of vacancies. This is diffusion through the perfect lattice, while in a real film grain boundaries are often much faster.", "definitions": "The migration barrier is the highest saddle of the lowest path found on which the guest can travel without end, over the defect's lowest form. The pair has to travel as a whole, so the vacancy must also get round the guest, or leave it and come back. A binding energy is positive where the two attract. The activation energies are the highest saddle over the lone guest on its site, with and without the cost of making the vacancy, and hold at low temperature while few guests are paired. But where a vacancy costs less than the binding energy, most guests on these sites are paired in equilibrium, so the one with equilibrium vacancies counts from the pair, and equals the migration barrier. Clusters aren't allowed for. A guest that prefers another sort of site has to pay that difference too. A removed host atom goes to a reservoir at either of two limits. Each is where the host meets that pure element (body-centred cubic Mo; face-centred cubic Al) or, if that comes first, where the other element's vacancies cost nothing. Each method has its own limits, which are named as in r²SCAN. These are outer bounds, which ignore antisites, the host's other compounds and any that the guest would form. A relaxation volume is by how much the defect would swell a free crystal, and directions are on the conventional cell's three axes.", "known_errors": "Against measurements, the main method's activation energies with equilibrium vacancies, taken at a pure element's chemical potential or midway between the two and not at these records' narrower limits, were 51% off on average (2.25 eV, and at worst 101% too high, for Mo in MoSi₂) for 10 cases in TiC, ZrC, NbC, NiAl, MoSi₂, TiSi₂, CoSi₂ and TiN, and 9 were too high. That misses our mark for the values. The other functionals erred alike. The cell's size and the search's limits explain a part. The rest, which wasn't tested, is probably that real samples are off stoichiometry, and diffuse by clusters of defects or along boundaries. So diffusion in a real film may be many decades faster. The barrier wasn't checked apart from the other terms. In tests, a final mesh 1.6 times as dense moved 9 barriers by 0.01 eV on average (0.4% of their size, and 0.03 eV at most), and 21 vacancies' formation energies by 0.03 eV on average (1.4% of their size, and 0.13 eV at most). Cells of twice the size moved 14 barriers by 0.09 eV on average (3.0% of their size, and 0.39 eV at most), and 12 vacancies' formation energies by 0.07 eV on average (2.3% of their size, and 0.29 eV at most). VASP in our DFT code's place moved 7 barriers by 0.01 eV on average (0.3% of their size, and 0.02 eV at most), and 4 vacancies' formation energies by 0.01 eV on average (0.3% of their size, and 0.02 eV at most). The search can miss a lower path or form. Of 53 routes that a test searched again, twice as hard and with other potentials, 4 ended with a saddle or a resting form over 0.1 eV lower, and 2 with one that much higher, by up to 23% of the barrier. Binding energies are less sure in proportion. The denser mesh moved 7 of them by 0.03 eV on average (9% of their size, and 0.06 eV at most), and the larger cells moved 10 by 0.04 eV (10%, and 0.14 eV at most).", "doubts": ["Some of these results are doubtful; see the notes after them."], "host": {"name": "Mo₃Al", "structure": "Cr₃Si type (A15)", "space_group": "Pm-3n (223)", "r²SCAN lattice constants, Å": [4.947, 4.947, 4.947], "r²SCAN bulk modulus, GPa": 235, "supercell": "128 sites, at least 13.99 Å from their images", "formation energy, eV per atom": {"r²SCAN": -0.26, "PBEsol": -0.24, "RPBE": -0.23, "optB86b-vdW": -0.23}, "r²SCAN mean Bader charges, e": {"Mo": -0.39, "Al": 1.18}, "r²SCAN chemical potentials, in eV from the pure elements'": {"Mo-rich": {"Mo": 0.0, "Al": -1.03}, "Al-rich": {"Mo": -0.34, "Al": 0.0}}}, "values": {"migration barrier, eV": {"r²SCAN": 3.29, "PBEsol": 3.26, "RPBE": 3.05, "optB86b-vdW": 3.12}, "vacancy's formation energy, eV": {"against pure Mo": {"r²SCAN": 3.36, "PBEsol": 3.35, "RPBE": 3.05, "optB86b-vdW": 3.2}, "Mo-rich": {"r²SCAN": 3.36, "PBEsol": 3.35, "RPBE": 3.05, "optB86b-vdW": 3.2}, "Al-rich": {"r²SCAN": 3.02, "PBEsol": 3.03, "RPBE": 2.74, "optB86b-vdW": 2.9}}, "activation energy with equilibrium vacancies, eV": {"Mo-rich": {"r²SCAN": 6.68, "PBEsol": 6.64, "RPBE": 6.13, "optB86b-vdW": 6.35}, "Al-rich": {"r²SCAN": 6.33, "PBEsol": 6.32, "RPBE": 5.82, "optB86b-vdW": 6.05}}, "binding energy of the lowest pair, eV": {"r²SCAN": -0.02, "PBEsol": -0.03, "RPBE": -0.02, "optB86b-vdW": -0.02}, "activation energy at a fixed concentration of vacancies, eV": {"r²SCAN": 3.31, "PBEsol": 3.29, "RPBE": 3.08, "optB86b-vdW": 3.15}, "r²SCAN binding energy of a pair 4.63 Å apart, eV": -0.02, "the path's highest hop that moves the guest": {"in which": "the guest moves 3.16 Å", "its top over the lowest pair, eV": {"r²SCAN": 3.07, "PBEsol": 3.06, "RPBE": 2.84, "optB86b-vdW": 2.94}}, "directions": "That barrier is for travel in all three dimensions.", "agreement": "r²SCAN, PBEsol, RPBE and optB86b-vdW put the migration barrier from 3.05 to 3.29 eV, a spread of 7% of r²SCAN's value."}, "rates": {"about": "Each is log₁₀ of a rate in s⁻¹, as ν exp(−E/kT) with that functional's energy. ν is 4.1 THz, the frequency in a sine-shaped well of the limiting hop's r²SCAN height, length and mass. That leaves out the entropy and the number of equivalent hops, which can add two or more decades, and an error of 0.1 eV is 0.75 decades at 400 °C.", "one pair's passages over the highest saddle": {"100 °C": {"r²SCAN": -31.8, "PBEsol": -31.5, "RPBE": -28.6, "optB86b-vdW": -29.5}, "400 °C": {"r²SCAN": -12.0, "PBEsol": -11.8, "RPBE": -10.3, "optB86b-vdW": -10.8}, "800 °C": {"r²SCAN": -2.8, "PBEsol": -2.7, "RPBE": -1.7, "optB86b-vdW": -2.0}}}, "the lowest form, in r²SCAN": {"form": "The guest is on a site of Mo, 0.02 Å from its centre. Empty site: Mo (4.6 Å from the guest).", "guest's nearest atoms' distances, Å": {"Mo": [2.43, 2.44, 3.0, 3.0, 3.0, 3.01, 3.03, 3.04, 3.04, 3.05], "Al": [2.74, 2.75, 2.75, 2.77]}, "guest's Bader charge, e": 0.7, "guest's Bader volume, Å³": 11.3, "guest's moment, μB": 0.0, "relaxation volume, Å³": -6.1, "atoms around the guest (x y z from it, Å)": "Mo 2.43 0.00 0.00; Mo -2.44 0.02 -0.01; Al -1.23 0.02 2.45; Al 1.22 2.46 -0.01; Al -1.22 0.02 -2.46; Al 1.22 -2.49 -0.05; Mo -1.27 -2.41 -1.24; Mo 1.23 -1.22 2.45; Mo -1.23 -2.45 1.23; Mo 1.23 1.20 -2.47; Mo 1.23 1.26 2.46; Mo -1.23 2.48 -1.24; Mo -1.24 2.49 1.23; Mo 1.23 -1.30 -2.47"}, "the highest saddle, in r²SCAN": {"on a hop in which": "an atom of Mo moves 3.11 Å", "that atom's nearest atoms' distances, Å": {"Al": [2.48, 2.48], "Mo": [2.48, 2.49, 3.13, 3.15], "V": [2.55]}, "guest's nearest atoms' distances, Å": {"Mo": [2.42, 2.43, 2.55, 2.91, 2.91, 2.98, 2.98, 3.02, 3.02], "Al": [2.67, 2.67, 2.97, 2.97]}, "guest's Bader charge, e": 0.58, "guest's Bader volume, Å³": 11.3, "guest's moment, μB": 0.0, "relaxation volume, Å³": -3.1, "atoms around the guest (x y z from it, Å)": "Mo -2.42 0.11 0.12; Mo 2.42 0.12 0.12; Mo -0.01 1.80 1.80; Al -1.23 0.11 -2.36; Al 1.23 -2.36 0.12; Mo 1.24 -1.14 -2.37; Mo -1.24 -2.37 -1.14; Al 1.37 2.63 -0.09; Al -1.36 -0.09 2.64; Mo -1.20 2.53 -1.00; Mo 1.21 -1.00 2.54; Mo 1.24 1.33 -2.41; Mo -1.24 -2.41 1.33"}, "path": {"about": "Energies here are r²SCAN's with the quicker settings, over form A, which is the lowest with the final ones. These hops can be repeated without end, and each round advances the guest by 2.47 Å along [0 1 0] on average.", "forms": {"A": {"energy, eV": 0.0, "form": "The guest is on a site of Mo, 0.02 Å from its centre. Empty site: Mo (4.6 Å from the guest)."}, "B": {"energy, eV": 0.05, "form": "The guest is on a site of Mo, 0.08 Å from its centre. Empty site: Mo (3.1 Å from the guest)."}}, "hops": [{"from": "A", "to": "B", "in which": "an atom of Mo moves 2.3 Å", "top, eV": 1.52}, {"from": "B", "to": "B", "in which": "an atom of Mo moves 3.11 Å", "top, eV": 3.22}, {"from": "B", "to": "B", "in which": "the guest moves 3.16 Å", "top, eV": 3.01}, {"from": "B", "to": "B", "in which": "an atom of Mo moves 3.11 Å", "top, eV": 3.22}, {"from": "B", "to": "B", "in which": "an atom of Mo moves 2.32 Å", "top, eV": 1.5}, {"from": "B", "to": "A", "in which": "an atom of Mo moves 2.3 Å", "top, eV": 1.52}]}, "notes_on_the_results": {"doubts": ["A host atom's hop limits the path, and atoms can take wrong sites well under its top. Cycles with two host atoms on wrong sites weren't tried, so the barrier is an upper bound."]}, "run_times": ["r²SCAN relaxation of the perfect supercell, in our DFT code (128 atoms): 73 s on 16 vCPUs (AMD EPYC).", "r²SCAN single points at the full cutoff, on the fine mesh with a search for lower electronic states, and on the coarse mesh, in our DFT code, 8 runs (127 to 128 atoms): 31 to 81 s each on one H100.", "single points in PBEsol, RPBE, optB86b-vdW, in our DFT code, 4 runs (127 to 128 atoms): 11 to 67 s each on one H100.", "relaxations of a reference crystal or molecule in each functional, in our DFT code, 8 runs (1 to 8 atoms): 5 to 21 s each on 8 vCPUs (AMD EPYC).", "a search for forms and paths with the learned potential PET-MAD-S 1.6, which only proposes structures (127 atoms): 1,596 s on 8 vCPUs (AMD EPYC).", "a stretch of the search for the lowest path, which is many r²SCAN relaxations and elastic bands, in our DFT code (127 atoms): 1,325 s on one H100.", "a search for single sites' forms with the learned potential PET-MAD-S 1.6, which only proposes structures, 2 runs (127 to 128 atoms): 120 to 300 s each on 4 vCPUs (AMD EPYC).", "r²SCAN relaxations of one site, in our DFT code, 2 runs (127 to 128 atoms): 239 to 442 s each on 8 vCPUs (AMD EPYC, AMD EPYC 9755)."]}